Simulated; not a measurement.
{"fragment": "SiH", "formula": "SiH", "face": "C54-TiSi₂(111)", "about": "Part of a network of reactions for the thermal atomic layer deposition of TiSi2 on itself. The slab was cut from the crystal at rev-vdW-DF2's lattice (a = 4.805, b = 8.267, c = 8.541 Å), and is 6.9 Å thick, with its lowest 42% of atoms held and Si outermost. In rev-vdW-DF2 it had the lowest surface energy of 26 endings of 9 low-index faces that aren't polar, each in its smallest cell, at chemical potentials midway between those of the film's equilibria with its two neighbouring solids. In rev-vdW-DF2's tests of this slab with Cl, CO and an adatom, a finer k-mesh than the energies' moved an energy of adsorption by up to 0.01 eV (1.1%), a wider cell (where the site was the same) by 0.006 eV (0.5%), and more held layers by 0.04 eV (3.5%), where the percentages are of those energies' mean size. The film is taken to be this form of the crystal, though it may grow in another, or be amorphous.", "method": "Plane-wave PAW DFT. rev-vdW-DF2 made the structures and vibrations, from starts that learned potentials proposed, and r²SCAN+rVV10, optB88-vdW and RPBE are single points on those structures. optB88-vdW is close kin to rev-vdW-DF2, so their agreement shows little, and RPBE has no dispersion, so it binds large fragments too weakly. A star marks what is adsorbed. Each fragment is alone in its cell on a clean face, where a film that grows is crowded and rough. Energies are electronic, with no zero-point energy unless they say so. The slab is Ti24Si48, with its lowest 30 atoms held, in a cell of 1.36 nm² by 22.5 Å, with a dipole correction. Its k-mesh is 2×2 shifted for structures and 3×3 for energies, which are extrapolated from a Gaussian smearing of 0.2 eV. Each energy had a search for lower electronic states. rev-vdW-DF2's also tested for a magnet, and the other methods have spin only where it found one. Free molecules and solids were relaxed in rev-vdW-DF2 too, in cells and meshes of their own, and each method has one cutoff for them and the slab. Atoms count as bonded within 1.22 times the sum of their covalent radii plus 0.1 Å, and hollows of different stacking aren't told apart. Wavenumbers are with the slab held still, so by the reduced mass the stretch of a bond to one of its atoms is too low, by up to about half where that atom is much the lighter.", "search": "The learned potential PET-MAD relaxed 32 starts, which were made by docking it at random sites. It then tried 16 changes to the lowest. Another learned potential relaxed 48 more starts. DFT relaxed 5 of the proposed structures.", "known_errors": ["Against 9 binding energies of H, O and small molecules on Ru, Rh and Ir, derived from measurements, the mean absolute error was 0.33 eV (29% of the mean size) in rev-vdW-DF2, 0.49 (43%) in r²SCAN+rVV10, 0.33 (29%) in optB88-vdW and 0.29 (25%) in RPBE. In rev-vdW-DF2, all of them were too strong. RPBE's error is mostly that of NH₃ and two alkanes, which it binds too weakly or not at all. In rev-vdW-DF2, 7 differences between them of over 0.2 eV (0.61 on average) were 25% off, and 100% had the right sign. So rev-vdW-DF2 missed our pass mark (0.2 eV and 25%, with differences under 50% off and 85% right in sign). Trends between faces are barely tested. No measured case had a halogen, a precursor or a large ligand, or was on Mo or a compound.", "A random 75 early fragments were searched again, about three times as hard and from another seed. In rev-vdW-DF2 that found a state over 0.1 eV lower (3% of a mean formation energy) in 6 of them, by at most 0.8 eV. The larger ones among them had had about 50 to 65 starts on PET-MAD, where later ones have 112."], "formation_energy_eV": {"reaction": "SiH4(g) → SiH* + 1.5 H2(g)", "rev-vdW-DF2": -0.17, "r²SCAN+rVV10": -0.06, "optB88-vdW": 0.01, "RPBE": 0.19, "range": "0.36 eV, 335% of their mean size (0.18 eV without RPBE)", "signs": "differ, but only by RPBE's"}, "in_rev-vdW-DF2": {"bonded": "Si to 3 Si and 2 Ti", "bonds_to_the_slab_Å": {"Si1–Si(s)": [2.37, 2.57, 2.63], "Si1–Ti(s)": [2.59, 2.61]}, "own_bonds_Å": {"Si1–H2": 1.5}, "bader_charge_e": -0.25, "bader_charges_e": {"Si1": 0.36, "H2": -0.61}, "work_function_eV": {"clean": 4.68, "with_it": 4.62}, "d_band_centre_of_the_bonded_atoms_when_clean_eV": 1.08, "largest_move_of_a_slab_atom_Å": 0.61, "wavenumbers_cm-1": "184 241 287 480 536 2107", "poses_and_their_eV_above_it_on_the_structures_mesh": [["Si to 3 Si and 2 Ti", 0.0], ["Si to 3 Si and 2 Ti", 0.16], ["Si to 2 Si and 3 Ti", 0.19], ["Si to 2 Si and 1 Ti; H to 1 Ti", 0.25]], "structure_Å": "Si1 0.00 0.00 0.51; H2 -0.30 0.36 1.93; Ti(s) -0.85 0.69 -1.84; Ti(s) 2.13 -0.10 -1.00; Si(s) -1.69 -1.51 -0.70; Si(s) 0.97 2.21 -0.55; Si(s) 0.86 -2.18 0.12"}, "run_times": ["a search for a fragment's poses with the learned potential PET-MAD (74 atoms): 134 s on 16 vCPUs (AMD EPYC).", "relaxations with a learned potential, and not DFT (74 atoms): 6 s on one shared H100.", "rev-vdW-DF2 relaxation of a slab, 6 runs (72 to 74 atoms): 25 to 97 s each on 16 vCPUs (AMD EPYC).", "rev-vdW-DF2 single point on a slab, with a search for lower electronic states, 3 runs (72 to 74 atoms): 15 to 282 s each on 16 vCPUs (AMD EPYC).", "r²SCAN+rVV10 single point on a slab, with a search for lower electronic states, 2 runs (72 to 74 atoms): 68 to 124 s each on 16 vCPUs (AMD EPYC).", "optB88-vdW single point on a slab, with a search for lower electronic states, 2 runs (72 to 74 atoms): 23 to 41 s each on 16 vCPUs (AMD EPYC).", "RPBE single point on a slab, with a search for lower electronic states, 2 runs (72 to 74 atoms): 31 s each on 16 vCPUs (AMD EPYC).", "rev-vdW-DF2 force constants of an adsorbate by finite differences in the DFT code (74 atoms): 146 s on 16 vCPUs (AMD EPYC)."]}